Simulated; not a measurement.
{"formula": "LiAsSe2", "space_group": "Cc", "property": "point defect", "of": {"defect": "Co on Li's site"}, "method": {"name": "HSE06 supercell at one k-point, with the atoms held where r²SCAN left them after a search in PBEsol, and corrected for its size", "program": "VASP 6.6.1, with our DFT code for the band gap and the permittivities, and pydefect 0.10.1 for the correction", "known_error": "Twelve levels of V to Ni in five semiconductors, none an oxide or halide, lay 0.2 eV too near the valence band on average and up to 0.75."}, "notes": ["Charges from +4 to 0 were calculated, in a supercell of 48 atoms whose images lie 10.7 Å apart. There, at one mean-value k-point, away from Γ, VASP relaxed 29 defect structures with PBEsol, and then, with r²SCAN, the best at each charge that the defect held. A relaxation stops, often at its first step in the second functional, once it is predicted to gain under 4 meV more in the first or 8 meV in the second, and that gain is counted. One that runs out of steps may have up to 50 meV left. The size correction (after Kumagai and Oba) uses a static permittivity of 10.9 to 18.7 by axis.", "VASP then ran HSE06 on four of the defect's structures and on the perfect cell, with the atoms held. Those are the states that were stable in r²SCAN or might become so, with any other spin that lay lowest in PBEsol but that neither of the two could hold, and the hybrid hasn't tested any other charge. The valence-band top is the perfect cell's highest level, moved by r²SCAN's step from its k-point to the true top, and the gap of 1.3 eV is HSE06's by our DFT code.", "Only the nearest neighbours are listed, so longer bonds may be left out."], "caution": "Some of these results are doubtful; see the notes after them.", "values": {"host_band_gap_eV": 1.28, "stable_charges": [1, 0], "further_charges_may_be_stable": true, "transition_levels": [{"charges": "+1/0", "above_valence_band_eV": null, "below_conduction_band_eV": null}]}, "structure": {"cell": {"a": 12.48, "b": 5.612, "c": 5.637, "beta": 112.72}, "sites": [["Li", "4a", 0, 0.2323, 0], ["As", "4a", 0.2155, 0.283, 0.6711], ["Se", "4a", 0.0136, 0.2634, 0.5193], ["Se", "4a", 0.2574, 0.2869, 0.2768]], "relaxed_in": "r²SCAN", "starting_structure": "a measured one from the Crystallography Open Database"}, "ground_state": {"method": "r²SCAN", "program": "our DFT code", "energy_above_hull_meV_per_atom": 0, "magnetic_order": "none"}, "notes_on_the_results": {"notes": ["A carrier is widely spread in the hybrid. In so small a cell its exchange with itself and the size correction then make its level too deep, so that isn't settled.", "As the Fermi level rises through the gap, the defect's charge goes from +1 to 0. (+1/0) isn't settled, and came out 1.19 eV above the valence-band top and 0.09 eV below the conduction-band bottom. No negative state was found to be stable in the gap.", "Counting from the valence-band top, the study from r²SCAN's energies, in the same gap, has (+2/+1) at 0.09 eV; (+1/0) at 1.12 eV.", "At a charge of +1, with three unpaired electrons and 92% of the atoms' spin on one Co, it has 6 Se at 2.52 to 3.01 Å, where Li had 6 Se at 2.79 to 3.00 Å. At a charge of 0, with two unpaired electrons and 79% of the atoms' spin on one Co, it has 6 Se at 2.50 to 2.87 Å, where Li had 6 Se at 2.79 to 3.00 Å.", "At a charge of 0 a carrier has a wide orbital, which in so small a cell gains up to 0.12 eV too much by exchange with itself, so it may be bound that much less.", "Where Co has a partly filled d or f shell, its levels are less sure, since its structures and spins come from semilocal functionals, and a hybrid too can misplace such a shell. No run was made at a negative charge, since the search stops where PBEsol shows no level of the defect's own for more electrons, so such a state isn't ruled out.", "The remaining notes are on the crystal's structure and ground state.", "Learned potentials relaxed some other structures of this formula and put them higher, and DFT didn't calculate them, so one may still be lower.", "At its size, the gap in r²SCAN is typically 20 to 40% too narrow, by our tests, and can be under half the real one."]}, "run_times": {"this_property": ["Our DFT code, r²SCAN single point (8 atoms, 48 k-points): 11 s on 4 vCPUs (AMD EPYC).", "Our DFT code, HSE06 single point with band energies (8 atoms, 100 k-points, bands at 3 k-points): 2.2 min on 16 vCPUs (AMD EPYC).", "Our DFT code, r²SCAN single point with band energies (8 atoms, 5×5×5 k-mesh, bands at 4 k-points): 14 s on 4 vCPUs (AMD EPYC).", "Our DFT code, r²SCAN DFPT Γ-point phonons, permittivity and Born charges with their ground state (8 atoms, 128 k-points, 432-point k-mesh for the density and further k-points of its own for the field's response): 2.6 min on 16 vCPUs (AMD EPYC).", "pydefect, finite-size charge corrections, 37 runs: 2 to 4 s each on 4 vCPUs (AMD EPYC), summing to 1.8 min.", "Its runs, timed or not, include those on the perfect crystal, and the semilocal search for the defect's structures."]}}